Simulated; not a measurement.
{"formula": "InTa2Se4", "space_group": "Imm2", "property": "Bader charges", "method": {"name": "r²SCAN+rVV10, with Bader's analysis of the density", "program": "our DFT code", "known_error": "In our tests on over 100 crystals, our DFT code's and VASP's mean charges of an element differed by 0.01 e in the median, and by about 0.3 e at most, in perchlorates, where our DFT code's match a calculation with all the electrons."}, "notes": ["A Bader charge is not an oxidation state: in a salt it's usually smaller, and in an alloy it also counts how the atoms share the space.", "Our own script averages the atoms' charges, and gives any maximum of the density on a bond between two like atoms of a non-metal or metalloid to those atoms.", "Electrons between the atoms, as in an electride, count as an atom's unless the density has a maximum there.", "The values leave out spin–orbit coupling."], "values": {"mean_charges_e": {"In": 0.65, "Ta": 1.55, "Se": -0.94}, "mean_basin_volumes_Å3": {"In": 29.1, "Ta": 14.3, "Se": 27.2}}, "structure": {"cell": {"a": 3.473, "b": 16.374, "c": 5.995}, "sites": [["In", "2a", 0, 0, 0], ["Ta", "4d", 0, 0.25, 0.0192], ["Se", "4d", 0, 0.149, 0.6838], ["Se", "4d", 0, 0.3506, 0.687]], "relaxed_in": "r²SCAN+rVV10", "starting_structure": "a calculated one, made by putting other elements into a structure from the Materials Project or the Crystallography Open Database and relaxing it with the learned potential PET-OMat"}, "ground_state": {"method": "r²SCAN+rVV10", "program": "our DFT code", "energy_above_hull_meV_per_atom": 3, "magnetic_order": "none"}, "notes_on_the_results": {"notes": ["The basins leave out 2% of the cell, where the density is under 0.001 electrons per bohr³."]}, "run_times": {"this_property": ["Our DFT code, r²SCAN+rVV10 single point with Bader charges (7 atoms, 512 k-points): 51 s on 4 vCPUs (AMD EPYC)."]}}